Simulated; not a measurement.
{"reaction": "[Al(OSiMe3)3]2 → 2 Al(OSiMe3)3", "what": "Splitting the dimer of tris(trimethylsiloxo)aluminium, in the gas", "ligands": {"OSiMe3": "trimethylsiloxo"}, "about": "Each species is calculated as one uncharged molecule in vacuum, in its lowest form found, whatever its form in a real solid, liquid or vapour. Molecules are chosen to fill series, and some have never been made.", "series": ["Splitting the dimer of M(OSiMe3)3, in the gas", "Splitting the dimer of AlZ3, in the gas"], "method": {"program": "The DFT code, in Gaussian basis sets, with all electrons and scalar relativity (X2C).", "structures": "Shapes, conformers and spins were searched with the learned potential OrbMol-v2. The lowest few of each spin were then relaxed in PBE0-D3(BJ), which also gave the harmonic vibrations. That used x2c-TZVPPall on C and H, and the energies' basis on other atoms.", "energies": "Single points on those structures, each with a search for lower electronic states, in x2c-TZVPPall (quadruple zeta from K on) with added diffuse functions, and with no counterpoise correction. Open shells are unrestricted, and so is a singlet where that lowers it. Each species has the spin that is lowest in ωB97M-V, which is the main method. ωB97M(2) is a double hybrid.", "thermal_terms": "An ideal gas at 1 bar, of rigid rotors with PBE0-D3(BJ)'s unscaled harmonic vibrations. The entropy of modes under about 100 cm⁻¹ is damped by Grimme's formula. Only one conformer counts, so entropies and free energies of floppy molecules are rough. All the methods share these terms, and the spin–orbit shift.", "charges_and_bond_orders": "Intrinsic charges and spin populations come from the DFT code's own form of intrinsic atomic orbitals, and bond orders are Wiberg–Mayer indices in similar orbitals.", "spin_orbit_coupling": "Only degenerate radicals' first-order lowering is counted, from their PBE0 orbitals, or for a free atom from the DFT code's built-in PBE atom."}, "check_against_measurements": "This reaction counts as unchecked, as the check had too few cases like it. On 20 measured enthalpies of splitting dimers (halides of Li, Na, K, Al, Ga, In, Sn and Fe, and Al2Me6), ωB97M-V is off by a mean of 5 kJ/mol (3.1%), and passes the marks that were set beforehand.", "check_of_the_search": "Of 139 random reactions that were searched again, with 2.5 times the effort and other random starts, 0 of 263 species and 2 of 32 saddles came out over 4 kJ/mol lower. The largest fall in a barrier was 41 kJ/mol (13%). The reaction enthalpies moved by a mean of 0.1 kJ/mol (0.04%). That leaves out 1 whose repeat hadn't ended.", "products_less_reactants": {"enthalpy_at_298_K_kJ_per_mol": {"ωB97M-V": 301.1, "PBE0-D3(BJ)": 307.6, "r²SCAN-D4": 299.0, "ωB97M(2)": 289.0}, "agreement": "The 4 values agree on its sign. They span 19 kJ/mol, or 6% of ωB97M-V's.", "its_parts_kJ_per_mol": {"ωB97M-V electronic energy": 307.5, "spin–orbit shift": 0.0, "PBE0-D3(BJ) zero-point energy": -8.0, "heating to 298 K": 1.6}, "PBE0-D3(BJ)_entropy_at_298_K_J_per_mol_K": 246, "ωB97M-V_Gibbs_energy_at_1_bar_kJ_per_mol": {"298 K": 228, "500 K": 177, "700 K": 127}, "D3(BJ)_dispersion's_part_of_PBE0's_value_kJ_per_mol": 78.0}, "ceilings_on_the_rate": {"method": "A rough ceiling, as no path was searched: the equilibrium constant, times the rate at which the two products would rejoin if every collision of hard spheres 5 Å across did so, and at most kT/h. A barrier to rejoining, a change of spin or the need to line up makes the real rate lower, perhaps by powers of ten. It's the forward rate alone, in the high-pressure limit, so a small molecule at a reactor's pressure can be far slower, and a surface far faster. The rates aren't checked against measurements, and an error of 10 kJ/mol changes one 8-fold at 300 °C. The methods share their entropies, whose error can be tenfold too, and isn't in the spread.", "200 °C": {"log10_of_the_rate_per_s": {"ωB97M-V": -11.1, "PBE0-D3(BJ)": -11.8, "r²SCAN-D4": -10.9, "ωB97M(2)": -9.8}, "spread_across_methods_in_powers_of_ten": 2.0, "in_ωB97M-V": {"set_by": "the products' parting", "ΔH_kJ_per_mol": 299, "log10_of_the_prefactor_of_exp(−ΔH/RT)_per_s": 21.9}}, "300 °C": {"log10_of_the_rate_per_s": {"ωB97M-V": -5.3, "PBE0-D3(BJ)": -5.9, "r²SCAN-D4": -5.1, "ωB97M(2)": -4.2}, "spread_across_methods_in_powers_of_ten": 1.7, "in_ωB97M-V": {"set_by": "the products' parting", "ΔH_kJ_per_mol": 297, "log10_of_the_prefactor_of_exp(−ΔH/RT)_per_s": 21.8}}, "400 °C": {"log10_of_the_rate_per_s": {"ωB97M-V": -1.3, "PBE0-D3(BJ)": -1.8, "r²SCAN-D4": -1.1, "ωB97M(2)": -0.3}, "spread_across_methods_in_powers_of_ten": 1.4, "in_ωB97M-V": {"set_by": "the products' parting", "ΔH_kJ_per_mol": 296, "log10_of_the_prefactor_of_exp(−ΔH/RT)_per_s": 21.7}}}, "species": [{"species": "[Al(OSiMe3)3]2", "name": "tris(trimethylsiloxo)aluminium dimer", "formula": "C18H54Al2O6Si6", "spin": "singlet", "starts_relaxed": {"by the learned potential": 84, "by DFT, until clearly higher": 2}, "in_PBE0-D3(BJ)": {"bonds_to_the_centre": [{"ligand": "OSiMe3", "count": 4, "distances_Å": {"Al–O": 1.687}, "bond_order": 0.74, "relaxed_force_constant_N_per_m": 416, "ligand's_intrinsic_charge_e": -0.5}, {"ligand": "OSiMe3", "count": 2, "binds": "bridging", "distances_Å": {"Al–O": [1.822, 1.827]}, "sum_of_those_bonds'_orders": 0.91, "ligand's_intrinsic_charge_e": -0.37}], "angles_degrees": {"O–Al–O": [85, 111, 112, 120]}, "distance_between_the_centres_Å": 2.695, "bond_order_between_the_centres": 0.04, "centre's_charge_e": {"intrinsic": 1.38, "Bader": 2.56}, "dipole_moment_D": 1.18, "highest_filled_level_eV": -7.64, "orbital_gap_eV": 7.2, "zero_point_energy_kJ_per_mol": 1832.7, "entropy_at_298_K_J_per_mol_K": 1267, "strongest_harmonic_infrared_bands_[cm⁻¹,km/mol]": [[861, 419], [866, 703], [873, 992], [1082, 961], [1094, 652]], "atoms_Å": "Al 0.000 0.000 0.000; C 0.695 1.321 4.251; Si 1.592 0.821 2.691; C 2.569 -0.743 3.008; C 2.749 2.195 2.168; O 0.501 0.556 1.513; H 0.088 2.213 4.082; H 0.030 0.526 4.596; H 1.402 1.541 5.055; H 1.904 -1.567 3.277; H 3.280 -0.608 3.827; H 3.135 -1.044 2.124; H 2.197 3.123 2.000; H 3.506 2.390 2.932; H 3.269 1.943 1.240; C 2.643 -3.154 -0.444; Si 2.465 -1.570 -1.425; C 2.385 -1.969 -3.249; C 3.926 -0.450 -1.088; O 1.089 -0.817 -0.997; H 1.802 -3.827 -0.632; H 2.678 -2.953 0.629; H 3.559 -3.686 -0.713; H 3.272 -2.516 -3.576; H 1.509 -2.582 -3.474; H 2.316 -1.058 -3.848; H 3.989 -0.190 -0.029; H 4.868 -0.927 -1.370; H 3.843 0.480 -1.656; C -3.799 -2.510 0.821; Si -1.994 -2.464 0.376; C -0.901 -3.040 1.766; C -1.655 -3.378 -1.205; O -1.608 -0.848 0.117; H -4.411 -2.096 0.016; H -3.998 -1.934 1.727; H -4.130 -3.538 0.992; H -1.071 -2.446 2.667; H -1.093 -4.088 2.008; H 0.155 -2.953 1.496; H -2.274 -2.980 -2.012; H -1.866 -4.445 -1.105; H -0.609 -3.261 -1.496; Al -2.569 0.513 -0.633; C -2.019 3.332 1.997; Si -3.368 2.033 1.994; C -5.011 2.813 2.418; C -2.944 0.706 3.245; O -3.481 1.364 0.509; H -1.062 2.884 1.719; H -2.245 4.132 1.288; H -1.906 3.785 2.985; H -5.270 3.589 1.694; H -4.991 3.270 3.410; H -5.808 2.066 2.406; H -2.821 1.125 4.246; H -3.729 -0.052 3.294; H -2.006 0.218 2.970; C -4.814 -1.882 -3.528; Si -4.659 -0.102 -2.974; C -6.153 0.381 -1.959; C -4.515 1.012 -4.469; O -3.305 0.046 -2.078; H -4.906 -2.553 -2.671; H -3.935 -2.188 -4.101; H -5.694 -2.028 -4.159; H -7.073 0.319 -2.546; H -6.265 -0.273 -1.090; H -6.054 1.403 -1.585; H -3.633 0.757 -5.062; H -5.390 0.925 -5.117; H -4.426 2.060 -4.170; C 1.179 3.095 -1.420; Si -0.426 2.401 -2.055; C -1.770 3.684 -2.152; C -0.212 1.506 -3.668; O -0.931 1.271 -0.915; H 1.927 2.306 -1.306; H 1.043 3.573 -0.448; H 1.584 3.838 -2.110; H -1.915 4.176 -1.190; H -1.525 4.448 -2.893; H -2.719 3.229 -2.448; H 0.518 0.702 -3.562; H 0.127 2.178 -4.460; H -1.160 1.061 -3.977"}}, {"species": "Al(OSiMe3)3", "name": "tris(trimethylsiloxo)aluminium", "formula": "C9H27AlO3Si3", "spin": "singlet", "starts_relaxed": {"by the learned potential": 48, "by DFT, until clearly higher": 2}, "in_PBE0-D3(BJ)": {"bonds_to_the_centre": [{"ligand": "OSiMe3", "count": 3, "distances_Å": {"Al–O": 1.676}, "bond_order": 0.79, "relaxed_force_constant_N_per_m": 443, "ligand's_intrinsic_charge_e": -0.49}], "angles_degrees": {"O–Al–O": [120, 121]}, "centre's_charge_e": {"intrinsic": 1.47, "Bader": 2.54}, "dipole_moment_D": 1.07, "highest_filled_level_eV": -7.85, "orbital_gap_eV": 7.2, "zero_point_energy_kJ_per_mol": 912.3, "entropy_at_298_K_J_per_mol_K": 756, "strongest_harmonic_infrared_bands_[cm⁻¹,km/mol]": [[857, 366], [861, 298], [1074, 1166], [1130, 535], [1273, 273]], "atoms_Å": "Al 0.000 0.000 0.000; C 1.418 -3.058 1.812; Si 1.320 -1.321 2.501; C 0.691 -1.352 4.256; C 3.007 -0.520 2.423; O 0.268 -0.444 1.593; H 2.113 -3.676 2.386; H 1.762 -3.045 0.775; H 0.440 -3.546 1.836; H 0.615 -0.339 4.658; H -0.301 -1.806 4.305; H 1.358 -1.924 4.905; H 3.737 -1.072 3.021; H 3.375 -0.489 1.394; H 2.972 0.504 2.801; C 2.028 -0.025 -3.827; Si 1.983 -1.175 -2.355; C 1.231 -2.815 -2.841; C 3.708 -1.431 -1.687; O 1.060 -0.503 -1.189; H 1.024 0.139 -4.226; H 2.442 0.947 -3.550; H 2.645 -0.434 -4.631; H 0.214 -2.682 -3.220; H 1.816 -3.305 -3.623; H 1.184 -3.493 -1.985; H 4.365 -1.868 -2.443; H 4.149 -0.482 -1.370; H 3.700 -2.101 -0.824; C -2.402 0.247 -2.970; Si -2.026 1.607 -1.741; C -0.850 2.840 -2.510; C -3.599 2.452 -1.203; O -1.319 0.948 -0.413; H -1.485 -0.268 -3.269; H -2.870 0.645 -3.873; H -3.080 -0.494 -2.541; H 0.078 2.351 -2.816; H -0.598 3.635 -1.804; H -1.287 3.308 -3.396; H -3.388 3.237 -0.473; H -4.112 2.910 -2.052; H -4.284 1.739 -0.739"}}], "notes_on_the_results": {"remarks": ["The dimer is bridged by 2 OSiMe3."]}, "run_times": ["search over shapes, conformers and spins, with the learned potential OrbMol-v2, 2 runs (43 to 86 atoms): 492 to 4,291 s each on 4 vCPUs (AMD EPYC).", "PBE0-D3(BJ) relaxations and vibrations, in the DFT code (86 atoms): 156 s on one H200.", "single points in four functionals, with PBE0's charges and bond orders, in the DFT code (86 atoms): 64 s on one H200.", "PBE0-D3(BJ) relaxations and vibrations, in the DFT code (43 atoms): 772 s on 16 vCPUs (AMD EPYC).", "single points in four functionals, with PBE0's charges and bond orders, in the DFT code (43 atoms): 291 s on 16 vCPUs (AMD EPYC)."]}